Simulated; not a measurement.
{"formula": "PdAu2Te4", "space_group": "Imma", "property": "plasma frequency and Fermi velocity", "method": {"name": "r²SCAN+rVV10", "program": "The DFT code and BoltzTraP2 26.3.1", "known_error": "In our tests on 28 metals, its plasma frequencies missed the measured ones by 13% in the median and were mostly too high, most of all in the magnets Fe and FeSn, at 1.7 and 2.6 times the measured."}, "notes": ["BoltzTraP2 interpolated the bands from 254 irreducible k-points. The sums over the Fermi surface are at 300 K, without spin–orbit coupling. The plasma frequency is Drude's, unscreened. All electrons are taken to have one mean free path λ, which isn't calculated. Correlations that make electrons heavier are left out."], "structure": {"cell": {"a": 7.676, "b": 7.853, "c": 12.616}, "sites": [["Pd", "4a", 0, 0, 0], ["Au", "4c", 0.25, 0.25, 0.25], ["Au", "4e", 0, 0.25, 0.6507], ["Te", "8h", 0, 0.0162, 0.212], ["Te", "8i", 0.2444, 0.25, -0.0028]], "relaxed_in": "r²SCAN+rVV10", "starting_structure": "a calculated one from the Alexandria database"}, "values": {"plasma_frequency_eV": 2.43, "rms_fermi_velocity_1e5_m_per_s": 3.47, "resistivity_times_mean_free_path_1e-16_ohm_m2": 30.4, "lowest_plasma_frequency_eV": 2.17, "highest_plasma_frequency_eV": 2.55, "resistivity_times_mean_free_path_along_best_axis_1e-16_ohm_m2": 27.1, "resistivity_times_mean_free_path_along_worst_axis_1e-16_ohm_m2": 38.2}, "ground_state": {"method": "r²SCAN+rVV10", "program": "dft", "energy_above_hull_meV_per_atom": 108, "magnetic_order": "none"}, "notes_on_the_results": {"notes": ["The plasma frequency is 2.55 eV along a, 2.55 along b and 2.17 along c, with a root mean square of 2.43. On their own k-mesh, these sums have 0.51 states per eV and atom at the Fermi level.", "The resistivity times λ is 27.1 × 10⁻¹⁶ Ω m² along a, 28.1 along b and 38.2 along c, with a harmonic mean of 30.4."]}, "run_times": {"this_property": ["r²SCAN+rVV10 single point with band energies, 5 runs (14 atoms, 5×5×5 k-mesh): from 19 s (bands at 40 k-points) to 57 s (bands at 320 k-points) on 16 vCPUs (Intel Xeon), summing to 3.2 min.", "BoltzTraP2, band interpolation and Boltzmann transport, 3 runs (14 atoms): from 4 s (9 bands, 254 irreducible k-points) to 5 s (9 bands, 102 irreducible k-points) on 4 vCPUs (Intel Xeon), summing to 14 s.", "Together these used 52 vCPU-minutes."]}}